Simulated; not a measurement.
{"material": "TiRu on β-Ga₂O₃(001)", "family": "contacts to zinc oxide and gallium oxide", "design": {"semiconductor": "beta-Ga2O3", "face": "(001)", "contact": "TiRu"}, "name": "TiRu on β-Ga₂O₃(001)", "semiconductor": "beta-Ga2O3", "semiconductor_face": "(001)", "contact": "TiRu", "contact_structure": "relaxed from COD 1537946", "contact_space_group": "Pm-3m", "spin": "none, so any magnetic order is left out", "terminating_element": null, "segregated_element": null, "method": "Periodic cells of alternating semiconductor and contact, each with two interfaces and its own orientation of the contact, which takes the strain. The learned potential PET-MAD chose each cell's endings and arrangement. The DFT code then relaxed all but the semiconductor's middle in r²SCAN (PAW, 480 eV). A barrier joins r²SCAN's Fermi level to the bulk's HSE06 band edges through the electrostatic potential in that middle. It and the interface energy are means of the cell's two interfaces. The interface energy is against the bulk semiconductor and the strained contact, whose strain energy is the learned potential's, at the chemical potentials given, which are in the middle of any range that is left free, and against the pure element for any added atoms. That with no reservoir has each cell at the potentials that favour it least, of those that the two crystals allow. A relaxation has settled once its forces are under 0.12 eV/Å and the next step promises under 0.03 eV, or once they are under 0.35 eV/Å and two steps have gained under 0.03 eV.", "check_against_measurements": {"summary": "This method failed its comparison with measurements on such contacts. Against published electron barriers of 28 contacts on ZnO and β-Ga₂O₃, it was 0.57 eV off (root mean square), and 0.28 eV too low on average. The difference between two contacts was 0.75 eV off, which is worse than the 0.25 eV of predicting none, as it makes barriers vary with the metal far more than measured ones do. Compounds and interface energies are unchecked. That comparison came before the search was made to favour stoichiometric faces, and a rerun of most of its cases was still worse than predicting none. The calculated gaps of ZnO and β-Ga₂O₃ are only 2.50 and 4.19 eV, against a measured 3.35 (as quoted in Allen's thesis, University of Canterbury, 2008) and 4.88 (as quoted by Mock et al., Physical Review B 96, 245205, 2017), so hole barriers are probably too low. So these values are this method's, and aren't known to be a real contact's.", "properties": {}}, "notes": ["every interface is clean and at 0 K; the search lets the outer 3 to 4 Å of each crystal mix, which for a reactive metal can take up most or all of the contact, as that may be only 11 Å thick", "the search is short and can miss the lowest arrangement, and the barriers have no image lowering or band bending", "the k-mesh is shifted to leave out the zone's centre, so states at a band's very edge aren't sampled; a negative barrier means that the Fermi level lies in the band, and its size is rough", "in choosing the cells, any more or less O than a stoichiometric face has was priced at whichever end of the semiconductor's range of chemical potentials favours it least"], "caution": "Some of these results are doubtful; see the notes after them.", "electron_barrier_eV": 0.12, "hole_barrier_eV": 4.07, "hse06_band_gap_eV": 4.19, "interface_energy_J_per_m2": -1.84, "interface_energy_with_no_reservoir_J_per_m2": 1.14, "values_are": "means over the cells", "cells_without_a_result": 0, "barrier_standard_error_eV": 0.27, "barrier_standard_error_is": "from the 0.27 eV by which such a contact's cells usually scatter", "chemical_potentials_against_the_elements_eV": {"Ga": -2.61, "O": -1.74, "Ti": -0.85, "Ru": -0.85}, "cells": [{"contact_face": "(100)", "contact_strains_percent": [-0.1, -0.9], "area_angstrom2": 74.5, "formula": "Ga64O108Ru32Ti40", "electron_barrier_eV": 0.12, "hole_barrier_eV": 4.07, "interface_energy_J_per_m2": -1.84, "rough_electron_barriers_at_the_semiconductors_upper_and_lower_faces_from_the_field_in_its_middle_eV": [0.05, 0.19], "k_mesh": [4, 2, 1], "largest_force_eV_per_angstrom": 0.087, "relaxation_settled": true, "thickest_mixed_layer_angstrom": 0.0, "contact_atoms": 72, "contact_atoms_over_3.6_angstrom_from_the_semiconductors": 40, "structure_from_the_learned_potential": {"lattice_angstrom": [[-6.077, 0.0, 0.0], [0.0, -12.256, 0.0], [1.574, 5.033, 38.302]], "species": ["Ti", "Ti", "Ti", "Ti", "Ti", "Ti", "Ti", "Ti", "Ru", "Ru", "Ru", "Ru", "Ru", "Ru", "Ru", "Ru", "Ti", "Ti", "Ti", "Ti", "Ti", "Ti", "Ti", "O", "Ti", "O", "O", "O", "O", "O", "O", "O", "O", "O", "Ga", "Ga", "Ga", "Ga", "O", "O", "O", "O", "Ga", "Ga", "Ga", "Ga", "O", "O", "O", "O", "O", "O", "O", "O", "Ga", "Ga", "Ga", "Ga", "O", "O", "O", "O", "Ga", "Ga", "Ga", "Ga", "O", "O", "O", "O", "O", "O", "O", "O", "Ga", "Ga", "Ga", "Ga", "O", "O", "O", "O", "Ga", "Ga", "Ga", "Ga", "O", "O", "O", "O", "O", "O", "O", "O", "Ga", "Ga", "Ga", "Ga", "O", "O", "O", "O", "Ga", "Ga", "Ga", "Ga", "O", "O", "O", "O", "O", "O", "O", "O", "Ga", "Ga", "Ga", "Ga", "O", "O", "O", "O", "Ga", "Ga", "Ga", "Ga", "O", "O", "O", "O", "O", "O", "O", "O", "Ga", "Ga", "Ga", "Ga", "O", "O", "O", "O", "Ga", "Ga", "Ga", "Ga", "O", "O", "O", "O", "O", "O", "O", "O", "Ga", "Ga", "Ga", "Ga", "O", "O", "O", "O", "Ga", "Ga", "Ga", "Ga", "O", "O", "O", "O", "O", "O", "O", "O", "Ga", "Ga", "Ga", "Ga", "O", "O", "O", "O", "Ga", "Ga", "Ga", "Ga", "O", "O", "O", "O", "O", "O", "O", "O", "O", "O", "Ti", "Ti", "Ti", "Ti", "Ti", "Ti", "Ti", "Ti", "Ru", "Ru", "Ru", "Ru", "Ru", "Ru", "Ru", "Ru", "Ti", "Ti", "Ti", "Ti", "Ti", "Ti", "Ti", "Ti", "Ru", "Ru", "Ru", "Ru", "Ru", "Ru", "Ru", "Ru", "Ti", "Ti", "Ti", "Ti", "Ti", "Ti", "Ti", "Ti", "Ru", "Ru", "Ru", "Ru", "Ru", "Ru", "Ru", "Ru"], "cartesian_positions_angstrom": [[-3.916, -11.521, -16.103], [-0.884, -11.53, -16.091], [-0.848, -2.353, -16.099], [-3.904, -2.346, -16.087], [-0.737, -5.414, -16.067], [-3.79, -5.396, -16.048], [-0.773, -8.464, -16.01], [-3.804, -8.461, -16.005], [-2.478, -0.808, -14.741], [-5.4, -10.043, -14.612], [-2.235, -3.915, -14.613], [-5.556, -0.765, -14.549], [-5.302, -3.874, -14.517], [-2.192, -6.861, -14.479], [-5.244, -6.878, -14.477], [-2.394, -10.054, -14.467], [-1.449, -2.419, -12.922], [-0.221, -8.519, -12.849], [-3.212, -8.303, -12.836], [-4.472, -2.22, -12.843], [-0.421, -5.475, -12.84], [-1.168, -11.665, -12.779], [-4.186, -11.619, -12.746], [-2.767, -0.844, -12.707], [-3.408, -5.1, -12.689], [-5.766, -10.452, -12.548], [-3.069, -3.161, -11.817], [-6.035, -2.398, -11.687], [-4.711, -8.306, -11.669], [-1.68, -8.34, -11.632], [-0.1, -5.83, -10.945], [-3.135, -5.845, -10.895], [-4.458, -12.12, -10.857], [-1.391, -11.985, -10.846], [-4.578, -8.972, -9.97], [-3.071, -2.943, -9.958], [-1.546, -9.013, -9.926], [-0.025, -2.856, -9.916], [-3.074, -9.979, -9.877], [-0.005, -9.943, -9.766], [-1.521, -3.839, -9.73], [-4.614, -3.846, -9.7], [-1.584, -5.735, -9.618], [-4.642, -5.737, -9.615], [-2.958, -11.877, -9.609], [-5.991, -11.845, -9.602], [-3.008, -1.447, -8.915], [-4.575, -7.527, -8.857], [-1.542, -7.535, -8.855], [-6.062, -1.4, -8.831], [-0.018, -5.536, -8.162], [-4.536, -11.655, -8.163], [-3.049, -5.518, -8.159], [-1.529, -11.649, -8.156], [-3.048, -7.35, -7.382], [-1.506, -1.237, -7.383], [-0.012, -7.364, -7.376], [-4.556, -1.236, -7.377], [-3.043, -9.294, -7.191], [-0.008, -9.295, -7.15], [-1.506, -3.163, -7.128], [-4.55, -3.161, -7.121], [-6.068, -4.191, -6.817], [-4.561, -10.309, -6.824], [-3.028, -4.181, -6.812], [-1.529, -10.311, -6.815], [-4.565, -7.025, -6.266], [-3.033, -0.901, -6.276], [-1.528, -7.025, -6.264], [0.004, -0.877, -6.26], [-4.556, -10.762, -5.062], [-3.037, -4.645, -5.054], [-1.524, -10.766, -5.056], [0.001, -4.647, -5.056], [-4.557, -7.505, -4.484], [-3.038, -1.377, -4.484], [-1.519, -7.505, -4.484], [0.0, -1.377, -4.484], [-4.557, -2.371, -4.196], [-3.038, -8.498, -4.196], [-1.519, -2.371, -4.196], [0.0, -8.498, -4.196], [-4.557, -4.28, -3.866], [-3.038, -10.408, -3.866], [-1.519, -4.28, -3.866], [0.0, -10.408, -3.866], [-4.557, -6.171, -3.178], [-3.038, -0.043, -3.178], [-1.519, -6.171, -3.178], [0.0, -0.043, -3.178], [-4.557, -10.242, -2.462], [-3.038, -4.115, -2.462], [-1.519, -10.242, -2.462], [0.0, -4.115, -2.462], [-4.557, -12.133, -1.775], [-3.038, -6.005, -1.775], [-1.519, -12.133, -1.775], [0.0, -6.005, -1.775], [-4.557, -1.787, -1.445], [-3.038, -7.915, -1.445], [-1.519, -1.787, -1.445], [0.0, -7.915, -1.445], [-4.557, -8.908, -1.156], [-3.038, -2.78, -1.156], [-1.519, -8.908, -1.156], [0.0, -2.78, -1.156], [-4.557, -5.652, -0.616], [-3.038, -11.78, -0.616], [-1.519, -5.652, -0.616], [0.0, -11.78, -0.616], [-4.557, -9.376, 0.616], [-3.038, -3.248, 0.616], [-1.519, -9.376, 0.616], [0.0, -3.248, 0.616], [-4.557, -6.119, 1.156], [-3.038, -12.247, 1.156], [-1.519, -6.119, 1.156], [0.0, -12.247, 1.156], [-4.557, -0.985, 1.445], [-3.038, -7.113, 1.445], [-1.519, -0.985, 1.445], [0.0, -7.113, 1.445], [-4.557, -2.894, 1.775], [-3.038, -9.022, 1.775], [-1.519, -2.894, 1.775], [0.0, -9.022, 1.775], [-4.557, -4.785, 2.462], [-3.038, -10.913, 2.462], [-1.519, -4.785, 2.462], [0.0, -10.913, 2.462], [-4.557, -8.857, 3.178], [-3.038, -2.729, 3.178], [-1.519, -8.857, 3.178], [0.0, -2.729, 3.178], [-4.557, -10.747, 3.866], [-3.038, -4.619, 3.866], [-1.519, -10.747, 3.866], [0.0, -4.619, 3.866], [-4.557, -0.401, 4.196], [-3.038, -6.529, 4.196], [-1.519, -0.401, 4.196], [0.0, -6.529, 4.196], [-4.557, -7.522, 4.484], [-3.038, -1.394, 4.484], [-1.519, -7.522, 4.484], [0.0, -1.394, 4.484], [-4.556, -4.261, 5.063], [-3.039, -10.39, 5.063], [-1.518, -4.258, 5.061], [-0.001, -10.387, 5.061], [-4.553, -8.004, 6.268], [-3.043, -1.875, 6.269], [-1.511, -8.006, 6.266], [-0.009, -1.878, 6.266], [-1.512, -4.708, 6.82], [-0.003, -10.838, 6.819], [-4.55, -4.708, 6.824], [-3.042, -10.838, 6.824], [-3.03, -5.725, 7.161], [-4.563, -11.854, 7.162], [-6.07, -5.72, 7.174], [-1.523, -11.848, 7.177], [-3.03, -7.658, 7.376], [-4.567, -1.531, 7.378], [-6.067, -7.657, 7.383], [-1.529, -1.53, 7.385], [-4.57, -3.367, 8.169], [-3.024, -9.496, 8.168], [-1.527, -3.38, 8.181], [-6.067, -9.509, 8.18], [-1.486, -7.469, 8.83], [-0.031, -1.341, 8.833], [-4.543, -7.487, 8.848], [-3.05, -1.36, 8.852], [-0.067, -3.149, 9.594], [-1.449, -9.278, 9.59], [-4.476, -9.283, 9.62], [-3.118, -3.155, 9.626], [-3.044, -5.053, 9.803], [-4.548, -11.182, 9.804], [-6.051, -5.042, 9.848], [-1.543, -11.171, 9.856], [-0.012, -12.131, 9.915], [-1.506, -6.003, 9.914], [-4.546, -6.046, 9.971], [-3.048, -12.176, 9.975], [-2.903, -9.04, 10.873], [-4.691, -2.916, 10.879], [-1.594, -3.025, 10.922], [-5.997, -9.153, 10.916], [-1.388, -6.594, 11.643], [-0.122, -0.469, 11.645], [-4.468, -6.706, 11.67], [-3.121, -0.588, 11.673], [-4.12, -10.724, 12.571], [-3.474, -4.591, 12.579], [-2.608, -9.518, 12.735], [-4.994, -3.396, 12.746], [-2.005, -3.392, 12.772], [-5.592, -9.526, 12.766], [-4.715, -0.374, 12.851], [-1.628, -0.428, 12.857], [-2.864, -6.491, 12.854], [-5.953, -6.555, 12.857], [-0.741, -4.912, 14.485], [-0.783, -11.043, 14.477], [-3.89, -8.082, 14.482], [-3.708, -1.958, 14.5], [-0.646, -1.928, 14.506], [-0.877, -8.054, 14.494], [-3.805, -4.947, 14.637], [-3.793, -11.08, 14.628], [-5.277, -0.372, 16.027], [-5.364, -6.495, 16.024], [-2.23, -0.373, 16.03], [-2.317, -6.497, 16.025], [-5.369, -9.561, 16.041], [-2.227, -3.432, 16.066], [-5.28, -3.429, 16.067], [-2.315, -9.557, 16.047], [-3.757, -1.902, 17.607], [-3.79, -11.102, 17.594], [-3.837, -8.028, 17.579], [-3.803, -4.966, 17.611], [-0.721, -1.902, 17.608], [-0.755, -11.099, 17.579], [-0.797, -8.03, 17.579], [-0.762, -4.965, 17.599], [-2.258, -0.373, 19.141], [-2.293, -9.56, 19.123], [-2.298, -6.496, 19.124], [-2.264, -3.434, 19.167], [-5.296, -0.373, 19.138], [-5.333, -9.562, 19.119], [-5.336, -6.496, 19.125], [-5.3, -3.434, 19.165], [-3.747, -1.905, 20.709], [-3.791, -11.101, 20.67], [-3.844, -8.033, 20.657], [-3.799, -4.955, 20.686], [-0.714, -1.903, 20.711], [-0.756, -11.098, 20.65], [-0.801, -8.032, 20.636], [-0.766, -4.958, 20.696]]}, "structure_relaxed_in_r2scan": {"lattice_angstrom": [[-6.077, 0.0, 0.0], [0.0, -12.256, 0.0], [1.576, 5.065, 38.239]], "species": ["Ti", "Ti", "Ti", "Ti", "Ti", "Ti", "Ti", "Ti", "Ru", "Ru", "Ru", "Ru", "Ru", "Ru", "Ru", "Ru", "Ti", "Ti", "Ti", "Ti", "Ti", "Ti", "Ti", "O", "Ti", "O", "O", "O", "O", "O", "O", "O", "O", "O", "Ga", "Ga", "Ga", "Ga", "O", "O", "O", "O", "Ga", "Ga", "Ga", "Ga", "O", "O", "O", "O", "O", "O", "O", "O", "Ga", "Ga", "Ga", "Ga", "O", "O", "O", "O", "Ga", "Ga", "Ga", "Ga", "O", "O", "O", "O", "O", "O", "O", "O", "Ga", "Ga", "Ga", "Ga", "O", "O", "O", "O", "Ga", "Ga", "Ga", "Ga", "O", "O", "O", "O", "O", "O", "O", "O", "Ga", "Ga", "Ga", "Ga", "O", "O", "O", "O", "Ga", "Ga", "Ga", "Ga", "O", "O", "O", "O", "O", "O", "O", "O", "Ga", "Ga", "Ga", "Ga", "O", "O", "O", "O", "Ga", "Ga", "Ga", "Ga", "O", "O", "O", "O", "O", "O", "O", "O", "Ga", "Ga", "Ga", "Ga", "O", "O", "O", "O", "Ga", "Ga", "Ga", "Ga", "O", "O", "O", "O", "O", "O", "O", "O", "Ga", "Ga", "Ga", "Ga", "O", "O", "O", "O", "Ga", "Ga", "Ga", "Ga", "O", "O", "O", "O", "O", "O", "O", "O", "Ga", "Ga", "Ga", "Ga", "O", "O", "O", "O", "Ga", "Ga", "Ga", "Ga", "O", "O", "O", "O", "O", "O", "O", "O", "O", "O", "Ti", "Ti", "Ti", "Ti", "Ti", "Ti", "Ti", "Ti", "Ru", "Ru", "Ru", "Ru", "Ru", "Ru", "Ru", "Ru", "Ti", "Ti", "Ti", "Ti", "Ti", "Ti", "Ti", "Ti", "Ru", "Ru", "Ru", "Ru", "Ru", "Ru", "Ru", "Ru", "Ti", "Ti", "Ti", "Ti", "Ti", "Ti", "Ti", "Ti", "Ru", "Ru", "Ru", "Ru", "Ru", "Ru", "Ru", "Ru"], "cartesian_positions_angstrom": [[-3.896, -11.542, -16.092], [-0.871, -11.548, -16.083], [-0.85, -2.374, -16.066], [-3.896, -2.376, -16.045], [-0.757, -5.439, -16.073], [-3.81, -5.418, -16.044], [-0.79, -8.485, -16.0], [-3.821, -8.486, -15.976], [-2.466, -0.824, -14.713], [-5.401, -10.088, -14.606], [-2.248, -3.944, -14.573], [-5.516, -0.797, -14.542], [-5.32, -3.912, -14.456], [-2.21, -6.878, -14.489], [-5.275, -6.902, -14.474], [-2.376, -10.067, -14.445], [-1.394, -2.397, -12.913], [-0.283, -8.561, -12.846], [-3.253, -8.275, -12.825], [-4.444, -2.241, -12.841], [-0.463, -5.525, -12.852], [-1.132, -11.674, -12.822], [-4.14, -11.633, -12.814], [-2.692, -0.818, -12.674], [-3.468, -5.124, -12.734], [-5.717, -10.462, -12.537], [-3.014, -3.15, -11.807], [-5.992, -2.373, -11.656], [-4.754, -8.287, -11.65], [-1.714, -8.304, -11.608], [-0.131, -5.801, -10.905], [-3.163, -5.823, -10.865], [-4.404, -12.094, -10.823], [-1.347, -11.967, -10.802], [-4.562, -8.965, -9.981], [-3.07, -2.93, -9.963], [-1.526, -9.002, -9.931], [-0.023, -2.856, -9.905], [-3.054, -9.955, -9.798], [0.012, -9.924, -9.707], [-1.526, -3.817, -9.656], [-4.607, -3.83, -9.647], [-1.623, -5.721, -9.634], [-4.677, -5.729, -9.646], [-2.901, -11.868, -9.642], [-5.925, -11.838, -9.647], [-3.001, -1.442, -8.88], [-4.576, -7.519, -8.834], [-1.54, -7.526, -8.829], [-6.052, -1.394, -8.802], [-0.009, -5.527, -8.124], [-4.549, -11.646, -8.123], [-3.036, -5.512, -8.116], [-1.547, -11.643, -8.109], [-3.053, -7.334, -7.392], [-1.502, -1.216, -7.394], [-0.016, -7.347, -7.39], [-4.551, -1.217, -7.391], [-3.054, -9.271, -7.109], [-0.018, -9.274, -7.075], [-1.498, -3.141, -7.054], [-4.543, -3.142, -7.057], [-6.059, -4.18, -6.819], [-4.572, -10.299, -6.826], [-3.02, -4.167, -6.816], [-1.54, -10.3, -6.816], [-4.569, -7.016, -6.245], [-3.032, -0.897, -6.253], [-1.53, -7.016, -6.243], [0.007, -0.872, -6.238], [-4.557, -10.746, -5.036], [-3.036, -4.628, -5.03], [-1.524, -10.749, -5.031], [0.003, -4.631, -5.031], [-4.557, -7.505, -4.484], [-3.038, -1.377, -4.484], [-1.519, -7.505, -4.484], [0.0, -1.377, -4.484], [-4.557, -2.371, -4.196], [-3.038, -8.498, -4.196], [-1.519, -2.371, -4.196], [0.0, -8.498, -4.196], [-4.557, -4.28, -3.866], [-3.038, -10.408, -3.866], [-1.519, -4.28, -3.866], [0.0, -10.408, -3.866], [-4.557, -6.171, -3.178], [-3.038, -0.043, -3.178], [-1.519, -6.171, -3.178], [0.0, -0.043, -3.178], [-4.557, -10.242, -2.462], [-3.038, -4.115, -2.462], [-1.519, -10.242, -2.462], [0.0, -4.115, -2.462], [-4.557, -12.133, -1.775], [-3.038, -6.005, -1.775], [-1.519, -12.133, -1.775], [0.0, -6.005, -1.775], [-4.557, -1.787, -1.445], [-3.038, -7.915, -1.445], [-1.519, -1.787, -1.445], [0.0, -7.915, -1.445], [-4.557, -8.908, -1.156], [-3.038, -2.78, -1.156], [-1.519, -8.908, -1.156], [0.0, -2.78, -1.156], [-4.557, -5.652, -0.616], [-3.038, -11.78, -0.616], [-1.519, -5.652, -0.616], [0.0, -11.78, -0.616], [-4.557, -9.376, 0.616], [-3.038, -3.248, 0.616], [-1.519, -9.376, 0.616], [0.0, -3.248, 0.616], [-4.557, -6.119, 1.156], [-3.038, -12.247, 1.156], [-1.519, -6.119, 1.156], [0.0, -12.247, 1.156], [-4.557, -0.985, 1.445], [-3.038, -7.113, 1.445], [-1.519, -0.985, 1.445], [0.0, -7.113, 1.445], [-4.557, -2.894, 1.775], [-3.038, -9.022, 1.775], [-1.519, -2.894, 1.775], [0.0, -9.022, 1.775], [-4.557, -4.785, 2.462], [-3.038, -10.913, 2.462], [-1.519, -4.785, 2.462], [0.0, -10.913, 2.462], [-4.557, -8.857, 3.178], [-3.038, -2.729, 3.178], [-1.519, -8.857, 3.178], [0.0, -2.729, 3.178], [-4.557, -10.747, 3.866], [-3.038, -4.619, 3.866], [-1.519, -10.747, 3.866], [0.0, -4.619, 3.866], [-4.557, -0.401, 4.196], [-3.038, -6.529, 4.196], [-1.519, -0.401, 4.196], [0.0, -6.529, 4.196], [-4.557, -7.522, 4.484], [-3.038, -1.394, 4.484], [-1.519, -7.522, 4.484], [0.0, -1.394, 4.484], [-4.555, -4.278, 5.038], [-3.041, -10.406, 5.038], [-1.517, -4.275, 5.034], [-0.002, -10.404, 5.034], [-4.548, -8.016, 6.245], [-3.047, -1.887, 6.245], [-1.508, -8.016, 6.241], [-0.011, -1.888, 6.242], [-1.5, -4.723, 6.819], [-0.018, -10.852, 6.818], [-4.54, -4.72, 6.829], [-3.056, -10.849, 6.829], [-3.021, -5.749, 7.089], [-4.574, -11.878, 7.088], [-6.058, -5.747, 7.097], [-1.537, -11.875, 7.098], [-3.023, -7.684, 7.389], [-4.572, -1.556, 7.39], [-6.06, -7.684, 7.392], [-1.535, -1.556, 7.394], [-4.562, -3.376, 8.132], [-3.033, -9.505, 8.131], [-1.509, -3.388, 8.132], [-6.086, -9.517, 8.131], [-1.485, -7.476, 8.8], [-0.034, -1.349, 8.802], [-4.539, -7.498, 8.825], [-3.056, -1.371, 8.827], [-0.128, -3.157, 9.626], [-1.392, -9.285, 9.623], [-4.418, -9.284, 9.678], [-3.178, -3.156, 9.681], [-3.064, -5.066, 9.736], [-4.533, -11.195, 9.737], [-6.066, -5.063, 9.771], [-1.529, -11.191, 9.774], [0.006, -12.135, 9.904], [-1.525, -6.005, 9.9], [-4.561, -6.054, 9.971], [-3.035, -12.182, 9.973], [-2.855, -9.064, 10.845], [-4.741, -2.938, 10.848], [-1.645, -3.054, 10.888], [-5.951, -9.18, 10.884], [-1.365, -6.627, 11.599], [-0.156, -0.506, 11.602], [-4.432, -6.747, 11.641], [-3.165, -0.622, 11.642], [-4.08, -10.721, 12.539], [-3.517, -4.592, 12.547], [-2.574, -9.5, 12.787], [-5.021, -3.372, 12.792], [-2.015, -3.406, 12.83], [-5.578, -9.532, 12.824], [-4.772, -0.35, 12.833], [-1.664, -0.464, 12.826], [-2.825, -6.476, 12.831], [-5.935, -6.586, 12.822], [-0.747, -4.902, 14.445], [-0.769, -11.032, 14.438], [-3.867, -8.064, 14.481], [-3.728, -1.936, 14.488], [-0.655, -1.91, 14.487], [-0.862, -8.036, 14.479], [-3.795, -4.919, 14.608], [-3.795, -11.052, 14.6], [-5.284, -0.361, 16.009], [-5.356, -6.48, 15.99], [-2.24, -0.355, 15.994], [-2.312, -6.486, 16.007], [-5.355, -9.552, 16.041], [-2.242, -3.424, 16.057], [-5.292, -3.412, 16.053], [-2.304, -9.542, 16.042], [-3.764, -1.888, 17.574], [-3.79, -11.091, 17.57], [-3.831, -8.012, 17.559], [-3.804, -4.954, 17.58], [-0.728, -1.89, 17.583], [-0.754, -11.09, 17.555], [-0.792, -8.017, 17.562], [-0.763, -4.955, 17.569], [-2.255, -0.362, 19.104], [-2.29, -9.549, 19.108], [-2.294, -6.486, 19.094], [-2.264, -3.421, 19.136], [-5.296, -0.363, 19.1], [-5.329, -9.553, 19.101], [-5.333, -6.484, 19.091], [-5.299, -3.419, 19.13], [-3.756, -1.894, 20.658], [-3.795, -11.09, 20.633], [-3.83, -8.022, 20.624], [-3.798, -4.941, 20.642], [-0.723, -1.891, 20.66], [-0.758, -11.088, 20.62], [-0.789, -8.024, 20.599], [-0.764, -4.943, 20.653]]}}], "notes_on_the_results": {"notes": ["in cell 1 the two interfaces together hold much more O than the semiconductor's formula gives, as the search could add and remove atoms; a real contact with less O to draw on could have another barrier", "at electron barriers under 0.31 eV the Fermi level is inside r²SCAN's own conduction band, whose electrons may hold the barrier up", "a negative interface energy may mean that the two crystals gain by reacting, or may come from where a free chemical potential was put in its range. The barrier is that of the arrangements found, and another search could give a different one", "the search could add or remove atoms at the chemical potentials given, as if from a reservoir, and the interface energy includes what that gained; had the two crystals been their only source, with pure elements left over, the same cells would give 1.14 J/m², or less if those elements reacted in turn", "the valence edge is the highest level on the k-mesh, without spin–orbit coupling, so the gap and the hole barrier may be a little over this method's converged values"]}, "run_times": ["structure search with the learned potential PET-MAD, 5 runs (178 to 244 atoms): 759 to 1,006 s each on 16 vCPUs (AMD EPYC).", "r²SCAN relaxation (244 atoms): 882 s on 16 vCPUs (Intel Xeon).", "r²SCAN single point (244 atoms): 1,867 s on 16 vCPUs (Intel Xeon)."]}